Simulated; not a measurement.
{"formula": "AgAlSe2", "space_group": "P-4m2", "property": "phonon spectrum", "method": {"name": "harmonic phonons by finite displacements in r²SCAN+rVV10", "program": "The DFT code for the forces and phonopy 4.13 for the interpolation, with our own scripts for the force constants and sums", "known_error": "In our tests of r²SCAN on insulators without moments, the highest optical frequency at Γ, without any longitudinal shift, was typically 1.3% from the measured one (91 crystals) and the entropy at 298 K 1.2% (62), with nine in ten within about 6 and 4%, but one soft polar mode was 30% too low."}, "notes": ["The force constants are from frozen waves at 10 distinct wavevectors, on a superlattice that is at least 15 Å across.", "The LO–TO splitting is from Born charges and ε∞ found by perturbation theory with r²SCAN.", "The optical frequencies at Γ are without the shift of the longitudinal modes.", "The sums over the modes are given whether or not the crystal survives to each temperature, and leave out anharmonicity and thermal expansion.", "An instability between the calculated wavevectors could be missed, as could a weak one to a uniform strain.", "The Debye temperature is that of a Debye spectrum with the same mean frequency, and can lie far from the usual one, which rests on the sound waves.", "The dispersion's lines are in the reciprocal axes of the conventional cell, and run from Γ up to the wave that doubles the primitive cell. A point with * is interpolated, which is least sure for the lowest branches, and can make a real mode imaginary. At ζ = 0 the longitudinal modes have their shift for that direction.", "The remaining notes are on the crystal's structure and ground state.", "r²SCAN+rVV10 puts Cu's and Ag's filled d levels too high, so such a compound's gap is typically 0.6 to 1.1 eV too narrow, and can close."], "structure": {"cell": {"a": 3.921, "c": 6.309}, "sites": [["Ag", "1a", 0, 0, 0], ["Al", "1c", 0.5, 0.5, 0.5], ["Se", "2g", 0, 0.5, 0.2788]], "relaxed_in": "r²SCAN+rVV10", "starting_structure": "a calculated one from the Alexandria database"}, "values": {"has_imaginary_modes": false, "highest_frequency_cm-1": 421, "optical_frequencies_at_gamma_cm-1": [46, 46, 144, 145, 145, 198, 321, 321, 400], "highest_longitudinal_frequency_at_gamma_cm-1": 421, "frequencies_at_zone_boundary_cm-1": {"R": [25, 37, 47, 55, 118, 140, 162, 181, 206, 324, 361, 367], "Z": [26, 26, 61, 61, 97, 107, 143, 143, 203, 319, 319, 420], "X": [30, 49, 60, 68, 129, 140, 140, 194, 198, 323, 357, 362], "M": [32, 43, 43, 103, 160, 160, 172, 183, 204, 317, 355, 355], "A": [51, 53, 53, 110, 152, 161, 161, 196, 201, 318, 348, 348]}, "dispersion_cm-1": {"(ζ, 0, 0)": {"ζ = 0": [0, 0, 0, 46, 46, 144, 145, 151, 198, 321, 365, 400], "ζ = 1/8*": [9, 21, 35, 45, 74, 137, 145, 162, 197, 322, 364, 392], "ζ = 1/4*": [22, 38, 46, 52, 115, 131, 143, 177, 195, 323, 361, 377], "ζ = 3/8*": [29, 46, 55, 64, 129, 136, 141, 189, 196, 323, 358, 365], "ζ = 1/2": [30, 49, 60, 68, 129, 140, 140, 194, 198, 323, 357, 362]}, "(ζ, ζ, 0)": {"ζ = 0": [0, 0, 0, 46, 46, 144, 145, 151, 198, 321, 365, 400], "ζ = 1/8*": [15, 30, 40, 74, 75, 131, 155, 161, 196, 323, 364, 383], "ζ = 1/4": [24, 48, 49, 106, 125, 131, 165, 177, 191, 325, 353, 362], "ζ = 3/8*": [28, 45, 49, 105, 152, 153, 172, 183, 196, 318, 350, 358], "ζ = 1/2": [32, 43, 43, 103, 160, 160, 172, 183, 204, 317, 355, 355]}, "(0, 0, ζ)": {"ζ = 0": [0, 0, 0, 46, 46, 145, 145, 151, 198, 321, 321, 421], "ζ = 1/8*": [10, 10, 28, 48, 48, 145, 145, 147, 199, 321, 321, 421], "ζ = 1/4*": [18, 18, 54, 54, 55, 137, 144, 144, 201, 320, 320, 420], "ζ = 3/8*": [24, 24, 59, 59, 80, 122, 143, 143, 202, 320, 320, 420], "ζ = 1/2": [26, 26, 61, 61, 97, 107, 143, 143, 203, 319, 319, 420]}}, "density_of_states": {"bin_width_cm-1": 25, "percent_of_modes": [2, 16, 10, 3, 7, 13, 10, 13, 1, 0, 0, 0, 6, 6, 11, 2, 1]}, "mean_frequency_cm-1": 170, "mean_frequency_by_element_cm-1": {"Ag": 74, "Al": 304, "Se": 152}, "debye_temperature_of_the_mean_frequency_K": 327, "widest_gap_cm-1": 111, "branch_groups": [{"branches": 9, "range_cm-1": [0, 206], "kinetic_energy_percent": {"Se": 61, "Ag": 33}}, {"branches": 3, "range_cm-1": [317, 421], "kinetic_energy_percent": {"Al": 82, "Se": 18}}], "zero_point_energy_meV_per_atom": 31.7, "vibrational_free_energy_meV_per_atom": {"50 K": 30, "100 K": 24, "200 K": 0, "298 K": -34, "600 K": -182, "1000 K": -437}, "vibrational_entropy_J_per_K_mol_atoms": {"50 K": 7.4, "100 K": 16.1, "200 K": 29.1, "298 K": 38.0, "600 K": 54.7, "1000 K": 67.3}, "isochoric_heat_capacity_J_per_K_mol_atoms": {"50 K": 9.3, "100 K": 15.8, "200 K": 21.3, "298 K": 23.1, "600 K": 24.5, "1000 K": 24.8}, "isochoric_specific_heat_at_298_K_J_per_g_K": 0.316, "mean_on_site_force_constant_N_per_m": {"Ag": 53, "Al": 162, "Se": 137}, "rms_displacement_along_one_axis_at_298_K_Å": {"Ag": 0.197, "Al": 0.121, "Se": 0.131}, "rms_displacement_along_one_axis_at_0_K_Å": {"Ag": 0.057, "Al": 0.054, "Se": 0.046}, "rms_displacement_by_axis_at_298_K_Å": {"Ag": {"c": 0.152, "perpendicular to c": 0.216}, "Al": {"c": 0.126, "perpendicular to c": 0.118}, "Se": {"c": 0.127, "perpendicular to c": 0.134}}}, "ground_state": {"method": "r²SCAN+rVV10", "program": "dft", "energy_above_hull_meV_per_atom": 36, "magnetic_order": "none"}, "notes_on_the_results": {"notes": ["The zone's boundary is listed only where a wave doubles the cell. The softest mode there has 74% of its kinetic energy on Ag and 26% on Se, and moves the atoms mostly perpendicular to c. Ag moves furthest.", "The remaining notes are on the crystal's structure and ground state.", "The crystal lies 36 meV per atom above another structure of this formula, a measured one (COD 1509160) in space group I-42d."]}, "run_times": {"this_property": ["r²SCAN+rVV10 single point, 23 runs: from 10 s (4 atoms, 256 k-points) to 29 s (8 atoms, 128 k-points) on 4 vCPUs (AMD EPYC), summing to 8.8 min.", "r²SCAN+rVV10 single point, 21 runs (16 atoms, 64 k-points): 13 to 20 s each on 16 vCPUs (AMD EPYC), summing to 5.6 min.", "r²SCAN DFPT permittivity and Born charges with their ground state (4 atoms, 216 k-points, further k-points of its own for the field's response): 30 s on 4 vCPUs (AMD EPYC).", "phonopy, phonon spectrum and thermal properties from given force constants (4 atoms): 2 s on 4 vCPUs (AMD EPYC).", "phonopy, phonon density of states from given force constants (4 atoms): 2 s on 4 vCPUs (AMD EPYC).", "phonopy, phonon dispersion from given force constants (4 atoms): 2 s on 4 vCPUs (AMD EPYC).", "Together these used 2.1 vCPU-hours."]}}